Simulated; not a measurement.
{"formula": "Ba2TaWO6", "space_group": "Fm-3m", "property": "relaxed structure and formation energy", "method": {"name": "r²SCAN+U (U = 3 eV on W)", "program": "dft", "known_error": "On oxides and halides with a U in our tests, it missed measured formation enthalpies by 0.03 eV per atom and volumes by 1% on average. Its competing phases and elements may have used one too. Put on one zero, their energies agreed within 0.13 meV per atom in nine of ten, but about one magnetic run in fifty ended in another state."}, "notes": ["A learned potential took the relaxation's first steps, and DFT finished it. No distortion of lower symmetry was looked for, except any that an order of spins or orbitals brings, so the crystal may be unstable against one.", "The values with spin–orbit coupling rest on a further run, with no atom moved and the spins started along c. All the others leave it out.", "The hull is built from a list of measured and predicted phases of these elements, in the same method. Most of those were relaxed by a learned potential and then loosely by DFT, which in a few left the potential's cell as it was.", "The energies of the metals with a U, and of O₂, F₂ and Cl₂, each have a shift that is fitted to measured formation enthalpies.", "The formation energy is relative to bcc Ba, bcc Ta, W's fitted energy and O₂'s fitted energy.", "Our list of phases has no other structure of this formula, so none was compared.", "Its gap is called direct or indirect in the zone of the magnetic cell, which is twice as large as the crystal's primitive cell and folds its bands.", "The formation energy isn't corrected for spin–orbit coupling.", "The gap in r²SCAN+U may be too narrow, but a U on Mo or W can also open a gap in a crystal that is really a metal.", "The magnetic orders were compared without spin–orbit coupling, which is strong on W, and can change which is lowest.", "r²SCAN+U can choose the wrong magnetic order, or give one to a crystal that really has none."], "caution": "Some of these results are doubtful; see the notes after them.", "values": {"formation_energy_eV_per_atom": -3.022, "energy_above_hull_meV_per_atom": 33, "band_gap_eV": 1.32, "gap_is_direct": false, "least_direct_gap_eV": 1.92, "density_g_per_cm3": 8.77, "volume_Å3_per_atom": 13.93, "magnetic_order": "antiferromagnetic", "kind_of_order_is_decided_in_this_method": true, "net_moment_μB_per_formula_unit": 0.0, "band_gap_with_spin_orbit_eV": 1.34, "dimensions_of_bonding": 3, "is_polar": false, "nearest_neighbours_Å": {"Ta–O": 1.99, "W–O": 2.12, "Ba–O": 2.91}, "neighbours": {"Ba": "12 O at 2.91 Å [BaO₁₂ cuboctahedron]", "Ta": "6 O at 1.99 Å [TaO₆ octahedron]", "W": "6 O at 2.12 Å [WO₆ octahedron]", "O": "1 Ta at 1.99 Å, 1 W at 2.12 Å (Ta–O–W 180°) and 4 Ba at 2.91 Å"}, "shortest_distances_of_other_pairs_Å": {"Ba–Ta": 3.56, "Ba–W": 3.56}, "lowest_mixture_of_other_formulas": [{"formula": "Ba4Ta2WO12", "space_group": "R3m", "share_of_atoms": 0.95, "formation_energy_eV_per_atom": -3.216, "structure_is_by_analogy": true}, {"formula": "W", "share_of_atoms": 0.05}], "energy_above_that_mixture_meV_per_atom": 33}, "structure": {"cell": {"a": 8.229}, "sites": [["Ba", "8c", 0.25, 0.25, 0.25], ["Ta", "4a", 0, 0, 0], ["W", "4b", 0.5, 0.5, 0.5], ["O", "24e", 0.2424, 0, 0]], "relaxed_in": "r²SCAN+U (U = 3 eV on W)", "before_relaxation": {"source": "a calculated one from the Alexandria database", "space_group": "Fm-3m", "cell": {"a": 8.36}, "sites": [["Ba", "8c", 0.25, 0.25, 0.25], ["Ta", "4a", 0, 0, 0], ["W", "4b", 0.5, 0.5, 0.5], ["O", "24e", 0.2404, 0, 0]]}}, "notes_on_the_results": {"notes": ["Through its 12 O, Ba shares faces with 6 Ba, 4 Ta and 4 W, and corners with 12 Ba. Through its 6 O, Ta shares faces with 8 Ba, and corners with 6 W. Through its 6 O, W shares faces with 8 Ba, and corners with 6 Ta.", "The lowest calculated mixture of competing phases rests on the fitted energy of W, with which that metal's compounds are usually off by 0.1 eV for each of its atoms, and seldom by over 0.3. Alloys and other metal-rich compounds of W are left out in r²SCAN+U, and one of them might lower the mixture.", "Occupations of the d shells' natural orbitals, out of 1 for each spin, with U = 3 eV on W: W, majority 0.96, 0.95 × 2, 0.28 × 2 and minority 0.25 × 2, 0.13 × 2, 0.12."]}, "run_times": {"relaxation_and_ground_state": ["The learned potential PET-MAD, first guess at the structure, which DFT may not use (10 atoms): 16 s on 4 vCPUs (Intel Xeon).", "r²SCAN+U single point, 7 runs (spin-polarised): from 6 s (10 atoms, 4×4×4 k-mesh) to 11 s (20 atoms, 32 k-points, light settings) on 4 vCPUs (AMD EPYC), summing to 64 s.", "r²SCAN+U single point (20 atoms, 150 k-points, spin-polarised): 14 s on 16 vCPUs (AMD EPYC).", "r²SCAN+U search for the lowest filling of the orbitals (10 atoms, 16 k-points, spin-polarised, light settings): 5 s on 4 vCPUs (AMD EPYC).", "r²SCAN+U relaxation (10 atoms, 5×5×5 k-mesh, spin-polarised, 5 steps): 10 s on 4 vCPUs (AMD EPYC).", "r²SCAN+U relaxation (20 atoms, 36 k-points, spin-polarised, 4 steps): 7 s on 16 vCPUs (AMD EPYC).", "r²SCAN+U single point (10 atoms, 4×4×4 k-mesh, light settings): 3 s on 4 vCPUs (AMD EPYC).", "r²SCAN+U relaxation, 2 runs (10 atoms): 16 s (4×4×4 k-mesh, 6 steps) and 19 s (7×7×7 k-mesh, 4 steps) on 4 vCPUs (AMD EPYC).", "r²SCAN+U single point with band energies, 3 runs (20 atoms, 150 k-points, spin-polarised): from 13 s (bands at 18 k-points) to 25 s (bands at 66 k-points) on 16 vCPUs (AMD EPYC), summing to 56 s.", "r²SCAN+U single point with band energies (20 atoms, 36 k-points, bands at 12 k-points, spin-polarised): 24 s on 4 vCPUs (AMD EPYC).", "r²SCAN+U+SOC single point with band energies (20 atoms, 36 k-points, bands at 12 k-points): 72 s on 16 vCPUs (AMD EPYC).", "Together these used 50 vCPU-minutes."]}}